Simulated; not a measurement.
{"material": "amorphous Al₃₉La₃₇Mg₂₄ oxide", "nominal_atomic_percent": {"Al": 16.39, "La": 15.55, "Mg": 10.08, "O": 57.98}, "how_its_cells_were_made": "The learned potential PET-MAD-S 1.6 cooled 6 melts of about 100 atoms (starting temperature 3500 to 3800 K) at 77 to 84 K/ps, with its pressure corrected to DFT's, to 45% of their starting temperature, and then to 300 K in a few ps. VASP, in r²SCAN+rVV10 without spin, then relaxed each glass's atoms and volume at 0 K. Springs kept the hot anions from pairing. So fast a quench leaves more disorder than a real glass has, and the composition may really crystallise or unmix.", "cell": "Number 2 of 6. One cell's values scatter about the glass's.", "atoms_in_the_cell": {"Al": 17, "La": 15, "Mg": 10, "O": 58}, "structure": {"method": "A learned potential's quench, last relaxed in r²SCAN+rVV10 by our DFT code.", "cubic_cell_side_angstrom": 11.054, "positions_angstrom": {"Al": [[4.78, 2.24, 0.49], [3.62, 5.98, 7.64], [0.93, 5.05, 8.59], [0.23, 6.84, 2.51], [5.66, 10.46, 0.92], [7.23, 8.97, 8.41], [2.81, 1.53, 4.72], [6.33, 4.06, 2.62], [11.02, 2.35, 1.8], [6.91, 9.14, 5.34], [2.49, 3.92, 2.94], [2.85, 0.7, 2.24], [6.95, 7.18, 10.8], [1.33, 2.0, 7.45], [4.32, 8.75, 9.69], [2.35, 8.66, 7.78], [0.59, 10.15, 1.81]], "La": [[8.24, 5.69, 4.3], [8.61, 6.2, 7.88], [8.31, 8.99, 2.38], [5.18, 4.07, 5.63], [9.93, 10.44, 8.35], [4.23, 5.74, 0.03], [0.53, 4.52, 5.36], [5.79, 0.63, 3.84], [10.81, 7.87, 10.55], [8.94, 4.83, 0.27], [4.94, 0.59, 7.5], [10.98, 8.37, 5.2], [9.96, 0.86, 4.34], [8.38, 2.71, 6.93], [2.23, 0.15, 10.08]], "Mg": [[6.34, 3.86, 9.02], [3.6, 9.3, 4.81], [7.08, 0.78, 9.88], [3.28, 3.28, 9.34], [9.2, 0.55, 0.49], [10.32, 2.57, 9.43], [5.54, 7.38, 2.99], [1.18, 4.52, 0.59], [2.93, 8.45, 1.75], [3.04, 6.45, 4.62]], "O": [[4.32, 1.7, 5.55], [2.83, 4.43, 4.57], [2.93, 1.84, 8.14], [0.87, 8.99, 8.7], [5.33, 9.94, 5.58], [8.66, 3.8, 8.91], [7.98, 4.52, 2.22], [6.21, 2.56, 7.4], [7.4, 8.31, 6.8], [0.47, 1.06, 8.65], [10.88, 3.09, 0.18], [8.55, 7.43, 0.44], [10.01, 6.33, 6.02], [6.44, 2.81, 3.88], [5.89, 6.96, 1.1], [7.8, 10.53, 4.51], [0.92, 8.3, 1.75], [8.99, 1.16, 9.69], [7.35, 10.88, 0.57], [10.97, 5.92, 1.04], [9.67, 3.21, 5.12], [10.6, 5.92, 9.2], [3.1, 2.28, 3.1], [3.46, 7.94, 11.03], [1.11, 6.51, 4.0], [7.07, 10.7, 8.28], [9.73, 7.26, 3.25], [9.48, 1.58, 2.11], [4.73, 0.83, 1.61], [10.27, 10.47, 6.14], [6.09, 8.2, 9.55], [7.45, 4.8, 6.39], [4.48, 4.7, 8.6], [0.99, 0.94, 2.14], [3.04, 10.99, 3.91], [5.74, 2.2, 10.06], [3.52, 7.49, 8.51], [3.7, 7.88, 3.46], [4.78, 10.33, 10.48], [10.67, 10.26, 0.29], [2.42, 10.3, 1.28], [2.03, 4.71, 9.9], [10.55, 9.95, 3.22], [5.81, 5.42, 3.64], [0.72, 3.63, 2.75], [1.37, 1.86, 5.68], [2.77, 5.03, 1.64], [1.89, 5.64, 7.26], [5.85, 9.53, 2.37], [3.1, 2.18, 11.02], [4.34, 6.18, 6.09], [7.14, 7.88, 4.11], [8.82, 8.45, 9.01], [0.37, 3.49, 7.83], [6.99, 5.61, 9.98], [3.43, 9.93, 8.45], [2.19, 8.63, 6.04], [5.33, 3.71, 1.24]]}}, "density": {"method": "The volume that VASP's r²SCAN+rVV10 gave after the learned potential's quench.", "known_error": "It was 4% from the measured density (root mean square) in 45 oxide glasses and dense films.", "g_per_cm3": 4.56}, "thermal_conductivity": {"method": "Calculated by the harmonic theory of Allen and Feldman, in r²SCAN+rVV10 without spin, by our plane-wave PAW DFT code. That relaxed the cell's atoms again at its volume, to 0.003 eV/Å, and found its force constants by perturbation theory, at 500 eV and Γ. They were interpolated to 4×4×4 wavevectors, with the long-ranged forces of the Born charges. A mode's diffusivity sums its couplings to the others by the heat flux, and we gave that sum's delta function a Gaussian's standard deviation of 1.2 meV, which is four spacings of the lower half of the modes. The modes have Bose–Einstein statistics, and the structure is frozen at every temperature. Anharmonicity, the long free paths of sound waves, any electrons' heat and a film's interfaces are left out.", "known_error": "It usually reads low, and it failed its check on films. For about 55 bulk oxide glasses at room temperature, it gave a median 0.8 of the measured value, and 0.65 to 1.1 for eight in ten. About a quarter of those were measured as diffusivities, which we multiplied by our own heat capacities. For 19 oxide and nitride films the median was 0.8 too, but that range was 0.5 to 1.6, and it predicted the changes between one laboratory's films no better than assuming none. In–Zn and In–Ga–Zn oxides read 0.45 to 0.75, and no oxide of Hf or Zr could be checked. Other temperatures are nearly unchecked, and the cold values can be much lower still, as Si₃N₄'s was at 100 K.", "at_300_k_w_per_m_k": 0.893, "along_x_y_and_z_at_300_k_w_per_m_k": [0.811, 0.917, 0.95], "by_temperature_w_per_m_k": {"100 K": 0.406, "150 K": 0.594, "200 K": 0.73, "250 K": 0.826, "300 K": 0.893, "400 K": 0.976, "500 K": 1.02, "600 K": 1.05}}, "dielectric_response": {"method": "Perturbation theory in r²SCAN+rVV10 by our DFT code, on a shifted 2×2×2 mesh, with the ions' part from the harmonic modes at Γ. One soft mode can dominate that part in a cell.", "known_error": "These weren't themselves checked against measurements. In 356 oxide cells both constants were a median 2% above those of a method in VASP, whose static constant erred by about 25% against measured oxides. That one was 1.6 to 1.8 times too high for five of nine films with much La or Zr, and only 0.4 to 0.6 of the four highest measured constants, those of Nb₂O₅, SrTa₂O₆, LaLuO₃ and a bismuth borate.", "electronic_dielectric_constant": 3.44, "static_dielectric_constant": 14.4, "mean_born_charges_e": {"Al": 2.63, "La": 3.94, "Mg": 2.0, "O": -2.13}}, "run_times": ["r²SCAN+rVV10 relaxation, perturbation theory with a field and Allen–Feldman sums in our DFT code (100 atoms): 443 s on 16 vCPUs (AMD EPYC)."]}